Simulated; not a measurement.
{"formula": "Ag3Au4Al", "space_group": "P4/mmm", "property": "electric field gradients and quadrupole couplings", "method": {"name": "r²SCAN", "program": "dft", "known_error": "These runs use's own PAW data, which differ from the ground state's."}, "notes": ["The gradients are for atoms at rest. Vzz is the tensor's principal value of largest size. A coupling is the size of eQVzz/h, for the isotope's tabulated quadrupole moment Q (Stone, IAEA, INDC(NDS)-0833, 2021). A site's number counts its element's sites in the structure's order.", "Spin–orbit coupling is left out, which can move the gradients at and beside Au. In our tests it moved some heavy elements' by next to nothing, and Bi's in Bi₂Se₃ by over half."], "caution": "Some of these results are doubtful; see the notes after them.", "structure": {"cell": {"a": 2.971, "c": 15.455}, "sites": [["Ag", "1a", 0, 0, 0], ["Ag", "2g", 0, 0, 0.2575], ["Au", "2h", 0.5, 0.5, 0.1288], ["Au", "2h", 0.5, 0.5, 0.392], ["Al", "1b", 0, 0, 0.5]], "relaxed_in": "r²SCAN", "starting_structure": "a calculated one from the Alexandria database"}, "values": {"sites": {"Ag1": {"Vzz_1e21_V_per_m2": -1.73, "asymmetry": 0.0}, "Ag2": {"Vzz_1e21_V_per_m2": -0.79, "asymmetry": 0.0}, "Au1": {"Vzz_1e21_V_per_m2": 4.23, "asymmetry": 0.0, "Vzz_axis": "along c", "isotope": "197Au", "quadrupole_coupling_size_MHz": 56.0, "highest_NQR_line_MHz": 28.0}, "Au2": {"Vzz_1e21_V_per_m2": 5.58, "asymmetry": 0.0, "Vzz_axis": "along c", "isotope": "197Au", "quadrupole_coupling_size_MHz": 73.8, "highest_NQR_line_MHz": 36.9}, "Al": {"Vzz_1e21_V_per_m2": -0.17, "asymmetry": 0.0, "isotope": "27Al", "quadrupole_coupling_size_MHz": 0.606, "highest_NQR_line_MHz": 0.182}}}, "ground_state": {"method": "r²SCAN", "program": "dft", "energy_above_hull_meV_per_atom": 16, "magnetic_order": "none"}, "notes_on_the_results": {"notes": ["At Au1, a coarser mesh of k-points changes the gradient by 7%.", "At Au2, a coarser mesh of k-points changes the gradient by 5%.", "By Löwdin's projections in the DFT code, Au1's d orbitals hold 9.80 electrons, and dxy + dx²−y² − (dxz + dyz)/2 − dz² is −0.01, with z along the axis of Vzz; Au2's d orbitals hold 9.67 electrons, and dxy + dx²−y² − (dxz + dyz)/2 − dz² is −0.01, with z along the axis of Vzz. These counts move charge from anions to cations, so they compare only between sites with like neighbours, and to about 0.03 electron. A positive imbalance makes Vzz more positive, but uneven p orbitals, which aren't counted, often outweigh it.", "The gradient at Au1 and Au2 is less sure than the known error says. Those of linear gold(I) were 11 to 38% too small, and those of square-planar gold(III) up to 1.9 mm/s off, most of all where the measured one is near zero.", "At Ag1, Ag2 and Al, a coarser mesh of k-points may change the gradient by up to a quarter, or by 0.04 × 10²¹ V/m² where it is small."]}, "run_times": {"this_property": ["r²SCAN single point with electric field gradients (8 atoms, 2,904 k-points): 94 s on 4 vCPUs (Intel Xeon).", "r²SCAN single point with electric field gradients on a coarser k-mesh as a check (8 atoms, 1,350 k-points): 60 s on 4 vCPUs (Intel Xeon).", "r²SCAN single point (8 atoms, 676 k-points): 21 s on 4 vCPUs (AMD EPYC).", "Together these used 12 vCPU-minutes."]}}